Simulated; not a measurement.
{"conductor": "CoSi2 (fluorite)", "boundary": "Σ29 (520)[001] symmetric tilt boundary", "disorientation_deg": 43.6, "series": ["The resistance of grain boundaries in CoSi2 (fluorite): symmetric tilt about [001]", "The resistance of the Σ29 (520)[001] symmetric tilt boundary in cubic conductors"], "method": "Landauer transmission at zero bias between two semi-infinite perfect crystals, from plane-wave PAW DFT in our DFT code, in r²SCAN, PBEsol and LDA, all on one structure. The junction's potential comes from a slab of 292 atoms, with about 15 Å or more of each crystal, k-points that span 57 Å or more, Fermi–Dirac occupations at 300 K and no search for lower electronic states. Each crystal's potential comes from a bulk run of its own. The plane waves fade out smoothly around 510 eV in r²SCAN, 390 eV in PBEsol and 510 eV in LDA. The conductance per area, G, is averaged over the electrons' energies at 300 K, with the atoms at rest, and is summed over 189 inequivalent k-points in r²SCAN, which the program refined. With G₁ and G₂ the perfect crystals' ballistic conductances, the specific resistance is 1/G − (1/G₁ + 1/G₂)/2, a formula that takes the arriving electrons' directions to be randomised. G is both spins' sum, as if they mixed freely in the crystals. 1 fΩ m² is 10⁻¹⁵ Ω m². In r²SCAN, PBEsol and LDA we left out the program's second self-consistent run, at 300 K and on refined k-points.", "structure_found_by": "The clean boundary is flat, ordered and at 0 K. 7,356 trials on interatomic potentials, ranked by the learned potential PET-MAD, proposed its forms, at the crystal's own composition. r²SCAN relaxed the best in a periodic bicrystal, whose boundaries are about 12 Å apart, and this is the lowest that ended soundly, or the simplest that ties with it. It was then set between two perfect crystals at r²SCAN's lattice, which were held at the offset of that bicrystal's grains, and r²SCAN relaxed the 18 Å between them again, in a slab with about 7 Å or more of each.", "tests": "On 15 ordered grain boundaries in 11 conductors, 25 Å of each crystal in the slab changed the resistance by at most 0.5%. Relaxing a region about 10 Å thicker around each of those boundaries changed its resistance by at most 2%. As a second code, SIESTA with TBtrans repeated 200 of our smaller ordered boundaries in PBEsol, on the same structures and by the same formula. Of those, 95 had a guest, and 183 were drawn at random. It gave no result on 2 more. Our DFT code's whole resistance differed from SIESTA's by a median 1.3%, and by at most 20%.", "lab_check": "We found no usable measurement of the resistance of a boundary or fault in such a compound. On elemental metals' clean boundaries this method missed its lab check, as in earlier studies, since real polycrystals resisted up to several times as much.", "doubts": ["Some of these results are doubtful; see the notes after them."], "results": {"r²SCAN": {"specific_resistance_fOhm_m2": 2.18, "conductance_per_fOhm_m2": 0.2909, "perfect_crystal's_ballistic_conductance_per_fOhm_m2": 0.796, "percent_of_channels_reflected": 63.4, "specific_resistance_by_spin_fOhm_m2": {"up": 4.4, "down": 4.31}, "program's_estimate_of_the_k_sum's_error_in_the_conductance_percent": 0.7}, "PBEsol": {"specific_resistance_fOhm_m2": 2.04, "conductance_per_fOhm_m2": 0.3049, "perfect_crystal's_ballistic_conductance_per_fOhm_m2": 0.808, "percent_of_channels_reflected": 62.3, "specific_resistance_by_spin_fOhm_m2": {"up": 4.08, "down": 4.08}, "program's_estimate_of_the_k_sum's_error_in_the_conductance_percent": 0.7}, "LDA": {"specific_resistance_fOhm_m2": 2.01, "conductance_per_fOhm_m2": 0.3081, "perfect_crystal's_ballistic_conductance_per_fOhm_m2": 0.81, "percent_of_channels_reflected": 62.0, "specific_resistance_by_spin_fOhm_m2": {"up": 4.03, "down": 4.03}, "program's_estimate_of_the_k_sum's_error_in_the_conductance_percent": 0.7}}, "range_across_methods_as_percent_of_their_mean": 8.1, "resistivity_that_one_such_boundary_across_a_line_every_10_nm_would_add_uOhm_cm": {"r²SCAN": 21.8, "PBEsol": 20.4, "LDA": 20.1}, "copper_calculated_likewise": {"boundary": "Σ5 (210)[001] symmetric tilt boundary", "specific_resistance_fOhm_m2": {"r²SCAN": 0.142, "PBEsol": 0.14, "LAK": 0.146}, "this_boundary's_over_that": {"r²SCAN": 15, "PBEsol": 15}}, "the_boundary": {"about": "In r²SCAN, for the clean boundary in the periodic bicrystal. A bond joins unlike atoms within 2.88 Å. An atom is disturbed if its neighbours lie, as a root mean square, over a tenth of the shortest bond from their places in either grain.", "lattice_constants_A": [5.316, 5.316, 5.316], "energy_J_m2": 1.28, "excess_volume_A3_per_A2": 0.24, "repeat's_area_A2": 76.1, "the_boundary's_plane_is": "no mirror or glide plane", "disturbed_atoms_per_nm2": 48.6, "net_bonds_missing_per_nm2": 5.3, "shortest_distances_A": {"bicrystal": {"Co–Co": 2.3, "Co–Si": 2.17, "Si–Si": 2.33}, "bulk": {"Co–Co": 3.76, "Co–Si": 2.3, "Si–Si": 2.66}}}, "its_electrons": {"method": "r²SCAN", "percent_reflected_at_0.15_eV_below_the_Fermi_level_at_it_and_0.15_eV_above": [62, 63, 64], "least_and_most_Bader_charge_e": {"between_the_crystals": {"Si": [0.22, 0.66], "Co": [-1.28, -0.21]}, "in_the_lower_crystal": {"Si": 0.58, "Co": -1.16}}, "least_and_most_moment_muB": {"Si": [-0.01, 0.0], "Co": [-0.05, 0.47]}}, "structure": {"repeat_in_the_plane_A": [[5.3155, 0.0, 0.0], [-2.6578, 14.3125, 0.0]], "lower_crystal": {"fills_the_heights_below_A": 2.946, "vectors_A": [[-5.3155, 0.0, 0.0], [-2.6578, -14.3125, 0.0], [2.6578, 5.9224, 0.4935]], "atoms_A": [["Co", -5.316, 12.351, 0.848], ["Si", -3.987, 11.611, 2.576], ["Si", -1.329, 10.131, 6.03]]}, "atoms_between_A": [["Si", 3.985, 3.227, 3.074], ["Si", 1.33, 3.227, 3.074], ["Co", 2.658, 13.348, 3.298], ["Si", 1.338, 9.13, 3.571], ["Si", -1.338, 9.13, 3.571], ["Co", 2.658, 4.953, 3.824], ["Si", 1.315, 0.773, 4.039], ["Si", 4.001, 0.773, 4.039], ["Co", 0.0, 10.856, 4.306], ["Si", 3.999, 6.666, 4.57], ["Si", 1.316, 6.666, 4.57], ["Co", 0.0, 2.502, 4.805], ["Si", 1.308, 12.617, 5.003], ["Si", -1.308, 12.617, 5.003], ["Co", 2.658, 8.376, 5.319], ["Si", 1.331, 4.221, 5.559], ["Si", 3.984, 4.221, 5.559], ["Co", 2.658, 0.053, 5.749], ["Si", -1.318, 10.101, 6.021], ["Si", 1.318, 10.101, 6.021], ["Co", 0.0, 5.936, 6.334], ["Si", 3.982, 1.775, 6.532], ["Si", 1.333, 1.775, 6.532], ["Co", 2.658, 11.883, 6.684], ["Si", -1.369, 7.624, 7.071], ["Si", 1.369, 7.624, 7.071], ["Co", 2.658, 3.502, 7.3], ["Si", -1.348, 13.633, 7.458], ["Si", 1.348, 13.633, 7.458], ["Co", 0.0, 9.327, 7.815], ["Si", 4.008, 5.189, 8.074], ["Si", 1.307, 5.189, 8.074], ["Co", 0.0, 1.036, 8.264], ["Si", -1.32, 11.127, 8.344], ["Si", 1.32, 11.127, 8.344], ["Co", 2.658, 6.872, 8.933], ["Si", 4.01, 2.765, 8.999], ["Si", 1.305, 2.765, 8.999], ["Co", 0.0, 12.879, 9.143], ["Si", -1.293, 8.597, 9.538], ["Si", 1.293, 8.597, 9.538], ["Co", 0.0, 4.471, 9.911], ["Si", 1.335, 0.329, 10.001], ["Si", 3.981, 0.329, 10.001], ["Co", 2.658, 10.333, 10.046], ["Si", 1.293, 6.23, 10.597], ["Si", 4.023, 6.23, 10.597], ["Si", -1.39, 12.152, 10.652], ["Si", 1.39, 12.152, 10.652], ["Co", 2.658, 2.102, 10.669], ["Si", 1.218, 3.703, 11.766], ["Si", 4.097, 3.703, 11.766], ["Si", -1.343, 9.839, 11.819], ["Si", 1.343, 9.839, 11.819], ["Co", 2.658, 13.745, 11.815], ["Co", 0.0, 7.943, 11.848], ["Co", 0.0, 1.973, 12.941], ["Co", 2.658, 2.1, 12.979], ["Si", -1.395, 12.122, 12.987], ["Si", 1.395, 12.122, 12.987], ["Si", 4.01, 6.166, 13.028], ["Si", 1.305, 6.166, 13.028], ["Co", 2.658, 10.312, 13.596], ["Si", 3.931, 0.273, 13.659], ["Si", 1.385, 0.273, 13.659], ["Co", 0.0, 4.407, 13.705], ["Si", -1.289, 8.561, 14.082], ["Si", 1.289, 8.561, 14.082], ["Co", 0.0, 12.853, 14.497], ["Si", 1.345, 2.763, 14.704], ["Si", 3.971, 2.763, 14.704], ["Co", 2.658, 6.835, 14.695], ["Si", 1.318, 11.094, 15.297], ["Si", -1.318, 11.094, 15.297], ["Co", 0.0, 1.027, 15.363], ["Si", 1.302, 5.169, 15.558], ["Si", 4.014, 5.169, 15.558], ["Co", 0.0, 9.297, 15.82], ["Si", -1.353, 13.611, 16.191], ["Si", 1.353, 13.611, 16.191], ["Co", 2.658, 3.493, 16.384], ["Si", -1.373, 7.602, 16.56], ["Si", 1.373, 7.602, 16.56], ["Co", 2.658, 11.862, 16.953], ["Si", 3.989, 1.745, 17.126], ["Si", 1.327, 1.745, 17.126], ["Co", 0.0, 5.911, 17.293], ["Si", -1.318, 10.075, 17.619], ["Si", 1.318, 10.075, 17.619], ["Co", 2.658, 0.025, 17.895], ["Si", 3.992, 4.204, 18.106], ["Si", 1.323, 4.204, 18.106], ["Co", 2.658, 8.35, 18.319], ["Si", -1.308, 12.589, 18.643], ["Si", 1.308, 12.589, 18.643], ["Co", 0.0, 2.474, 18.85], ["Si", 1.314, 6.641, 19.066], ["Si", 4.002, 6.641, 19.066], ["Co", 0.0, 10.827, 19.337], ["Si", 4.001, 0.742, 19.61], ["Si", 1.315, 0.742, 19.61], ["Co", 2.658, 4.932, 19.828], ["Si", -1.339, 9.101, 20.074], ["Si", 1.339, 9.101, 20.074], ["Co", 2.658, 13.318, 20.342], ["Si", 1.332, 3.204, 20.581], ["Si", 3.984, 3.204, 20.581], ["Co", 0.0, 7.384, 20.815], ["Si", 1.328, 11.581, 21.068], ["Si", -1.328, 11.581, 21.068]], "upper_crystal": {"fills_the_heights_above_A": 21.195, "vectors_A": [[5.3155, 0.0, 0.0], [2.6578, 14.3125, 0.0], [-2.6578, -5.9224, 0.4935]], "atoms_A": [["Co", 7.973, 1.961, 12.929], ["Si", 6.644, 2.701, 14.656], ["Si", 3.987, 4.182, 18.111]]}}, "notes_on_the_results": {"doubts": ["In PBEsol and LDA: the program warned of lost moment."]}, "run_times": ["r²SCAN relaxation between two leads, in our DFT code (194 atoms): 42 s on one H100.", "r²SCAN transmission in our DFT code (292 atoms): 866 s on one H100.", "PBEsol transmission in our DFT code (292 atoms): 635 s on one H100.", "LDA transmission in our DFT code (292 atoms): 914 s on one H100."]}